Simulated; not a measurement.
{"formula": "CuMg(SO4)2", "space_group": "P2_1/c", "property": "effective masses", "method": {"name": "r²SCAN without spin–orbit coupling or phonons, as the bare bands' conductivity masses, averaged over each edge's carriers at 300 K", "program": "The DFT code and BoltzTraP2 26.3.1", "known_error": "We have no test on magnets or on bands as narrow as its electrons' and holes', whose masses depend strongly on the functional, and whose real carriers often hop as small polarons."}, "notes": ["A carrier's mass is the harmonic mean over directions.", "The distance to the next band is the least at one k-point, among the states within 0.1 eV of the edge.", "The moments are held in their order, which a real crystal may have lost at 300 K. Another order, even of nearly the same energy, can halve or double a heavy mass.", "Values are capped at 50 mₑ. A heavier mass is only rough, and the interpolation's noise can make it far too light.", "Coordinates of k are in the reciprocal axes of the conventional cell.", "The remaining notes are on the crystal's structure and ground state.", "r²SCAN can choose the wrong magnetic order, or give one to a crystal that really has none."], "caution": "Some of these results are doubtful; see the notes after them.", "values": {"electron_mass_mₑ": 12, "electron_masses_by_direction_mₑ": {"along c": 6.9, "along b": 9.1, "normal to the bc plane": "over 50"}, "electron_density_of_states_mass_mₑ": 14, "effective_density_of_conduction_states_at_300_K_per_cm3": 1.3e+21, "conduction_bottom_at": "near k = (0.29, 0.48, −0.49)", "distance_to_the_next_conduction_band_of_its_spin_eV": 4.24, "hole_mass_mₑ": 3.5, "hole_masses_by_direction_mₑ": {"at 9° from a": 2.5, "along b": 3.2, "at 9° from the normal to the ab plane": 6.8}, "hole_density_of_states_mass_mₑ": 3.8, "effective_density_of_valence_states_at_300_K_per_cm3": 1.9e+20, "valence_top_at": "zone-boundary point k = (0.5, 0, 0)", "distance_to_the_next_valence_band_of_its_spin_eV": 0.1}, "structure": {"cell": {"a": 4.889, "b": 8.413, "c": 7.909, "beta": 121.6}, "sites": [["Cu", "2a", 0, 0, 0], ["Mg", "2d", 0.5, 0, 0.5], ["S", "4e", 0.1845, 0.1826, 0.7261], ["O", "4e", 0.1268, 0.6389, 0.9448], ["O", "4e", 0.191, 0.1376, 0.2441], ["O", "4e", 0.2373, 0.1206, 0.9156], ["O", "4e", 0.4502, 0.1301, 0.7047]], "relaxed_in": "r²SCAN", "starting_structure": "a calculated one from the Open Quantum Materials Database"}, "ground_state": {"method": "r²SCAN", "program": "dft", "energy_above_hull_meV_per_atom": 0, "magnetic_order": "antiferromagnetic"}, "notes_on_the_results": {"notes": ["Electrons, whose edge lies at a point near k = (0.29, 0.48, −0.49): 6.90 mₑ along c, 9.11 along b and 470 normal to the bc plane, with a harmonic mean of 11.7. Their density-of-states mass, with all bands and valleys, is 13.9 mₑ. At the edge's own wavevector, the next band of its spin lies 5.77 eV higher. Among the states within 0.1 eV of the edge, that vertical distance falls to about 4.24 eV.", "The gap of these bands, 1.65 eV, is well under HSE06's, 4.04, but HSE06 can overstate the gaps of such compounds, so either may be the nearer.", "The remaining notes are on the crystal's structure and ground state.", "Without a U, the gap in r²SCAN of a compound with moments on an open d shell can be several times too narrow."]}, "run_times": {"this_property": ["r²SCAN single point with band energies, 6 runs (24 atoms, 144 k-points, spin-polarised): from 27 s (bands at 1 k-point) to 67 s (bands at 320 k-points) on 16 vCPUs (AMD EPYC), summing to 4.9 min.", "BoltzTraP2, band interpolation and Boltzmann transport (24 atoms, 10 bands, 369 irreducible k-points): 10 s on 4 vCPUs (AMD EPYC).", "Together these used 79 vCPU-minutes."]}}